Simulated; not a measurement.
{"formula": "K2ReCl5F", "space_group": "I4mm", "property": "Bader charges", "method": {"name": "r²SCAN+rVV10, with Bader's analysis of the density", "program": "our DFT code", "known_error": "In our tests on over 100 crystals, our DFT code's and VASP's mean charges of an element differed by 0.01 e in the median, and by about 0.3 e at most, in perchlorates, where our DFT code's match a calculation with all the electrons."}, "notes": ["A Bader charge is not an oxidation state: in a salt it's usually smaller, and in an alloy it also counts how the atoms share the space.", "Our own script averages the atoms' charges, and gives any maximum of the density on a bond between two like atoms of a non-metal or metalloid to those atoms.", "The values leave out spin–orbit coupling.", "The remaining notes are on the crystal's structure and ground state.", "Without a U, the gap in r²SCAN+rVV10 of a compound with moments on an open d shell can be several times too narrow.", "The magnetic orders were compared without spin–orbit coupling, which is strong on Re, and can change which is lowest.", "r²SCAN+rVV10 can choose the wrong magnetic order, or give one to a crystal that really has none."], "structure": {"cell": {"a": 6.869, "c": 9.364}, "sites": [["K", "4b", 0, 0.5, 0], ["Re", "2a", 0, 0, 0.2496], ["Cl", "2a", 0, 0, -0.0002], ["Cl", "8c", 0.2429, 0.2429, 0.251], ["F", "2a", 0, 0, 0.4581]], "relaxed_in": "r²SCAN+rVV10", "starting_structure": "a calculated one from the Alexandria database"}, "values": {"mean_charges_e": {"K": 0.89, "Re": 1.94, "Cl": -0.6, "F": -0.7}, "mean_basin_volumes_Å3": {"K": 21.6, "Re": 12.8, "Cl": 29.2, "F": 18.6}}, "ground_state": {"method": "r²SCAN+rVV10", "program": "our DFT code", "energy_above_hull_meV_per_atom": 25, "magnetic_order": "antiferromagnetic"}, "run_times": {"this_property": ["Our DFT code, r²SCAN+rVV10 single point with Bader charges (18 atoms, 96 k-points, spin-polarised): 40 s on 16 vCPUs (Intel Xeon)."]}}